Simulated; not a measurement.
{"formula": "Zr5Te6", "space_group": "P-3m1", "property": "electric field gradients and quadrupole couplings", "method": {"name": "r²SCAN+rVV10", "program": "dft", "known_error": "In our tests on 74 crystals, 83 quadrupole couplings of various elements lay typically 10% from the measured ones, and within 25% four times in five, though small ones can be far off."}, "notes": ["The gradients are for atoms at rest. Vzz is the tensor's principal value of largest size. A coupling is the size of eQVzz/h, for the isotope's tabulated quadrupole moment Q (Stone, IAEA, INDC(NDS)-0833, 2021). A site's number counts its element's sites in the structure's order.", "Spin–orbit coupling is left out, which can move the gradients at and beside Te. In our tests it moved some heavy elements' by next to nothing, and Bi's in Bi₂Se₃ by over half."], "caution": "Some of these results are doubtful; see the notes after them.", "structure": {"cell": {"a": 11.764, "c": 7.111}, "sites": [["Zr", "1a", 0, 0, 0], ["Zr", "2d", "1/3", "2/3", 0.4888], ["Zr", "6g", 0.2976, 0, 0], ["Zr", "6h", 0.3634, 0, 0.5], ["Te", "6i", 0.1068, 0.8932, 0.2898], ["Te", "6i", 0.2244, 0.7756, 0.7546], ["Te", "6i", 0.441, 0.559, 0.2083]], "relaxed_in": "r²SCAN+rVV10", "starting_structure": "a calculated one from the Materials Project"}, "values": {"sites": {"Zr1": {"Vzz_1e21_V_per_m2": 0.42, "asymmetry": 0.0, "Vzz_axis": "along c", "isotope": "91Zr", "quadrupole_coupling_size_MHz": 1.8, "highest_NQR_line_MHz": 0.54}, "Zr2": {"Vzz_1e21_V_per_m2": -2.46, "asymmetry": 0.0, "Vzz_axis": "along c", "isotope": "91Zr", "quadrupole_coupling_size_MHz": 10.5, "highest_NQR_line_MHz": 3.14}, "Zr3": {"Vzz_1e21_V_per_m2": -3.83, "asymmetry": 0.25, "Vzz_axis": "along c", "isotope": "91Zr", "quadrupole_coupling_size_MHz": 16.3, "highest_NQR_line_MHz": 4.84}, "Zr4": {"Vzz_1e21_V_per_m2": 5.74, "asymmetry": 0.28, "Vzz_axis": "at 62° to its shortest bond (to Te)", "isotope": "91Zr", "quadrupole_coupling_size_MHz": 24.4, "highest_NQR_line_MHz": 7.22}, "Te1": {"Vzz_1e21_V_per_m2": 8.49, "asymmetry": 0.72}, "Te2": {"Vzz_1e21_V_per_m2": -8.44, "asymmetry": 0.83}, "Te3": {"Vzz_1e21_V_per_m2": -6.9, "asymmetry": 0.8}}}, "ground_state": {"method": "r²SCAN+rVV10", "program": "dft", "energy_above_hull_meV_per_atom": 21, "magnetic_order": "none"}, "notes_on_the_results": {"notes": ["At Zr1, a coarser mesh of k-points changes the gradient by 5%.", "At Te1, Te2 and Te3, a coarser mesh of k-points may change the gradient by up to a quarter, or by 0.04 × 10²¹ V/m² where it is small.", "Where the asymmetry is near 1, Vzz's sign and axis say little."]}, "run_times": {"this_property": ["r²SCAN+rVV10 single point with electric field gradients, 2 runs (33 atoms): 30 s (72 k-points) and 37 s (180 k-points) on 16 vCPUs (AMD EPYC)."]}}